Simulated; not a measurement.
{"formula": "Ga7AlAs8", "space_group": "F-43m", "property": "point defect", "of": {"defect": "As on Al's site"}, "method": {"name": "r²SCAN supercell at one k-point, searched from several starting structures in PBEsol, corrected for its size, and set against HSE06's band edges, with the energies of the states that are stable or nearly so from a larger supercell of 128 atoms", "program": "VASP 6.6.1, with our DFT code for the band edges and the permittivity, and pydefect 0.10.1 for the correction", "known_error": "This sort of defect wasn't checked systematically, but donors' levels deeper than 0.1 eV were 0.4 eV from measured ones on average, and anion vacancies' 0.6 eV; formation energies were 0.5 eV off for Schottky and Frenkel pairs, nearly all in halides, and a like calculation of neutral oxygen vacancies was 0.8 eV off; those tests had no larger supercell."}, "notes": ["Charges from +2 to 0 were calculated, in a supercell of 64 atoms whose images lie 11.3 Å apart. There, at one mean-value k-point, away from Γ, VASP relaxed seven defect structures with PBEsol, and then, with r²SCAN, the best at each charge that the defect held. A relaxation stops, often at its first step in the second functional, once it is predicted to gain under 4 meV more in the first or 8 meV in the second, and that gain is counted. One that runs out of steps may have up to 50 meV left. The size correction (after Kumagai and Oba) uses a static permittivity of 13.1.", "Only the nearest neighbours are listed, so longer bonds may be left out."], "caution": "Some of these results are doubtful; see the notes after them.", "structure": {"cell": {"a": 11.337}, "sites": [["Ga", "4a", 0, 0, 0], ["Ga", "24g", 0.0002, 0.25, 0.25], ["Al", "4b", 0.5, 0.5, 0.5], ["As", "16e", 0.3751, 0.3751, 0.3751], ["As", "16e", 0.875, 0.875, 0.875]], "relaxed_in": "r²SCAN", "starting_structure": "an ordered model of a disordered alloy, made by putting other elements into a structure from the Materials Project or the Crystallography Open Database and relaxing it with the learned potential PET-OMat"}, "values": {"host_band_gap_eV": 1.46, "stable_charges": [2, 1, 0], "further_charges_may_be_stable": true, "transition_levels": [{"charges": "+2/+1", "above_valence_band_eV": 0.37, "below_conduction_band_eV": 1.09}, {"charges": "+1/0", "above_valence_band_eV": 0.83, "below_conduction_band_eV": 0.63}], "formation_energy_with_fermi_level_at_valence_band_top_eV": {"+2": 0.38, "+1": 0.75, "0": 1.58}, "formation_energy_with_fermi_level_in_mid_gap_eV": 1.48, "growth_for_these_energies": {"favours_the_defect": "most", "chemical_potentials_from_elements_at_0_K_eV": {"As": 0.0, "Al": -1.25}, "in_equilibrium_with": ["elemental As", "solid GaAs from the Materials Project"]}, "opposite_growth": {"chemical_potentials_from_elements_at_0_K_eV": {"As": -0.91, "Al": -0.34}, "in_equilibrium_with": ["elemental Ga", "solid AlAs from the Materials Project"], "adds_to_formation_energy_eV": 1.81}, "unpaired_electrons": {"+2": 0, "+1": 1, "0": 0}, "capture_of_a_carrier": {"charge_before": 0, "captures": "hole", "zero_phonon_line_eV": 0.83, "relaxation_energy_eV": 0.15, "mean_phonon_energy_meV": 23, "huang_rhys_factor": 6.4, "classical_barrier_to_nonradiative_capture_eV": 0.8, "emission_peak_if_radiative_eV": 0.69, "emission_width_at_300_K_eV": 0.21}}, "ground_state": {"method": "r²SCAN", "program": "our DFT code", "energy_above_hull_meV_per_atom": 1, "magnetic_order": "none"}, "notes_on_the_results": {"notes": ["Aligned by the mean electrostatic potential, HSE06's valence-band top lies 0.17 eV below r²SCAN's, and its conduction-band bottom 0.23 eV above r²SCAN's, whose gap is 1.06 eV with the supercell's settings. Unless it is said below, a deep level stays put while those edges move, so its depth changes by that edge's shift.", "With r²SCAN, VASP also relaxed the states that are stable or nearly so in a larger supercell, of 128 atoms whose images lie 16.0 Å apart, and corrected them likewise. That changed their energies by +0.03 eV at +2, +0.02 eV at +1 and +0.09 eV at 0. The results include those changes, while the structures, the relaxation that follows a capture and any other state's energy are the first cell's. Counting from the valence-band top, the first cell alone gave (+2/+1) at 0.38 eV; (+1/0) at 0.77 eV.", "At a charge of +2, it has 4 As at 2.49 Å, where Al had 4 As at 2.45 Å. At a charge of +1, with one unpaired electron and 75% of the atoms' spin on five As, it has 4 As at 2.51 to 2.54 Å, where Al had 4 As at 2.45 Å. At a charge of 0, it has 4 As at 2.54 to 2.59 Å, where Al had 4 As at 2.45 Å.", "These energies put the crystal 1 meV per atom above its competing phases of other formulas, which is within the functional's error, so it is taken as level with them, which narrows the chemical potentials' range or fixes them.", "At a charge of 0 the defect can capture a hole from the valence-band top, which frees 0.83 eV. The atoms then move, by 2.6 amu^½ Å in mass-weighted distance, and give 0.15 eV to phonons, so the emission peaks at 0.69 eV. By the forces that set off that motion, the phonons' mean energy is 23 meV, and so the Huang–Rhys factor is 6.4. That makes the band 0.14 eV wide at half its height in the cold, and 0.21 eV at 300 K. The two states' parabolas cross 0.80 eV up, which is the classical barrier to capture without light. Any error in HSE06's gap passes into these energies. Stiff modes rule the phonons' mean energy, so the Huang–Rhys factor is a lower bound. In our tests in GaN, this method's emission peaks were 0.15 to 0.9 eV too low.", "No run was made at a negative charge, since the search stops where PBEsol shows no level of the defect's own for more electrons, so such a state isn't ruled out.", "The remaining notes are on the crystal's structure and ground state.", "At its size, the gap in r²SCAN is typically 20 to 40% too narrow, by our tests, and can be under half the real one."]}, "run_times": {"this_property": ["Our DFT code, r²SCAN single point (16 atoms, 3×3×3 k-mesh): 10 s on 4 vCPUs (AMD EPYC).", "Our DFT code, HSE06 single point (16 atoms, 4×4×4 k-mesh): 46 s on 16 vCPUs (AMD EPYC).", "Our DFT code, r²SCAN single point with band energies (16 atoms, 4×4×4 k-mesh, bands at 4 k-points): 15 s on 4 vCPUs (AMD EPYC).", "Our DFT code, r²SCAN DFPT Γ-point phonons, permittivity and Born charges with their ground state (16 atoms, 4×4×4 k-mesh, 7×7×7 k-mesh for the density and further k-points of its own for the field's response): 89 s on 16 vCPUs (AMD EPYC).", "pydefect, finite-size charge corrections, 9 runs: 2 to 3 s each on 4 vCPUs, summing to 21 s.", "Its runs, timed or not, include those on the perfect crystal, and any on an element, but not those behind its hull of competing phases."]}}